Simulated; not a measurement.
{"material": "Ge/Si₀.₄₃₇₅Ge₀.₄₆₈₇₅Sn₀.₀₉₃₇₅ on Ge(001)", "family": "junctions of silicon, germanium and tin", "design": {"substrate": "Ge", "face": "001", "first": "Ge", "second": "Si0.4375Ge0.46875Sn0.09375"}, "junction": "Ge/Si₀.₄₃₇₅Ge₀.₄₆₈₇₅Sn₀.₀₉₃₇₅ on Ge(001)", "substrate": "Ge", "face": "001", "method": "VASP 6.6.1. Each layer is strained to the substrate's lattice and relaxed in r²SCAN+rVV10. Its band edges are HSE06's, plus the shift that spin–orbit coupling gives the valence edge in r²SCAN. A superlattice of the two, relaxed in r²SCAN, lines them up. An alloy's conduction edge is the centre of its lowest unfolded valley. In the second layer, high levels have a lower weight in that centre, which falls to nothing between 1.2 and 1.6 eV above the mean energy of the lower half of the valley's weight. In the second layer, the small cell gives only each valley's mean over its equivalent points, which is split as the same strain splits it in the parent crystals, by their HSE06 runs. A parent with no gap, or with no run under this sign of strain, takes a similar crystal's splitting. In group IV, X keeps the small cell's own splitting. An alloy's valence edge comes from the centre of its cell's three top levels, split again by the standard three-band formula, with its parents' calculated splitting under this strain and the cell's own strength of spin–orbit coupling.", "check_against_measurements": {"summary": "Against 19 measured junctions on (001), the barrier for holes missed by 0.10 eV on average, which passed narrowly. Most were measured by only one laboratory each, 17 have pure silicon as one side, and only three differ in tin, by up to 10%. The four barriers for electrons all join silicon to alloys with at most 35% germanium, so those in germanium-rich or tin alloys are unchecked, as are junctions of germanium with its tin alloys, the (110) face and the gaps.", "properties": {"barrier for holes": {"bar": "met", "least_change_taken_as_resolved": "0.2 eV"}, "barrier for electrons": {"bar": "missed, with only four measured junctions against the six needed, though those were 0.05 eV off on average", "least_change_taken_as_resolved": "0.2 eV"}}}, "limits": "The atoms are at rest and the interfaces abrupt. Each layer is taken as coherent and uniform, whether or not it could be grown so. This method's gaps are mostly too small, by up to about 0.3 eV in cubic III–V compounds, 0.5 in cubic II–VI ones and 0.9 in ZnO, so it can close a narrow gap that is really open. Against the centre of the top levels in cells of 256 atoms, in r²SCAN without spin–orbit coupling, an alloy's valence edge was mostly within 0.04 eV, but up to 0.12 too low in alloys of very unlike anions, whose highest, partly localised level lay up to 0.18 above it. The small cell also mixes the valleys, so the conduction edge can lie 0.3 eV or more above the cell's lowest level, and is then uncertain by about 0.1. The check against measurements was made without the lower weight of high levels or the parents' splitting of the valleys, so it doesn't test those steps.", "definition": "A barrier is the step in energy that a carrier meets in passing from the first layer into the second, as the mean of the superlattice's two interfaces. For electrons it is the second layer's conduction edge less the first's, and for holes the first layer's valence edge less the second's.", "barriers_eV": {"HSE06": {"electrons": -0.084, "holes": 0.219}, "HSE06 with spin–orbit coupling": {"electrons": -0.084, "holes": 0.243}}, "alignment_as_calculated": "of type II, with electrons in the second layer and holes in the first, whose edges lie 0.63 eV apart, though its smaller barrier is near enough to zero for the method's error to change the type", "first_layer": {"material": "Ge", "cell": "four atoms", "unstrained_a_by_Vegards_law_A": 5.65, "mean_strain_in_plane_percent": 0.0, "strain_along_growth_axis_percent": 0.0, "mean_tensile_stress_in_plane_GPa": -0.0, "mean_bond_lengths_A": {"Ge–Ge": 2.447}, "band_gap_eV": {"HSE06": 0.812, "HSE06 with spin–orbit coupling": 0.716}, "HSE06_valleys_above_conduction_edge_eV": {"L": [-0.0, -0.0, 0.0, 0.0], "Γ": [0.09], "Δ": [0.24, 0.24, 0.24], "X": [0.44, 0.44, 0.44]}, "r2SCAN_splitting_of_top_two_valence_bands_eV": 0.0, "structure_before_relaxing": {"cell_A": [[3.995, 0.0, 0.0], [0.0, 3.995, 0.0], [0.0, 0.0, 5.65]], "symbols": ["Ge", "Ge", "Ge", "Ge"], "positions_A": [[0.0, 0.0, 0.706], [1.998, 0.0, 2.119], [1.998, 1.998, 3.531], [0.0, 1.998, 4.944]]}, "structure_after_relaxing": {"cell_A": [[3.995, 0.0, 0.0], [0.0, 3.995, 0.0], [0.0, 0.0, 5.65]], "symbols": ["Ge", "Ge", "Ge", "Ge"], "positions_A": [[0.0, 0.0, 0.706], [1.998, 0.0, 2.119], [1.998, 1.998, 3.531], [0.0, 1.998, 4.944]]}}, "second_layer": {"material": "Si0.4375Ge0.46875Sn0.09375", "cell": "one special quasirandom structure of 32 atoms", "unstrained_a_by_Vegards_law_A": 5.637, "mean_strain_in_plane_percent": 0.23, "strain_along_growth_axis_percent": -0.35, "mean_tensile_stress_in_plane_GPa": 0.5, "mean_bond_lengths_A": {"Ge–Ge": 2.447, "Ge–Sn": 2.582, "Si–Ge": 2.419, "Si–Si": 2.366, "Si–Sn": 2.555}, "band_gap_eV": {"HSE06": 0.947, "HSE06 with spin–orbit coupling": 0.875}, "HSE06_valleys_above_conduction_edge_eV": {"Δ": [0.04, 0.04, 0.0], "X": [0.15, 0.15, 0.02], "L": [0.23, 0.23, 0.23, 0.23], "Γ": [0.93]}, "splitting_of_top_two_valence_bands_from_its_parents_under_this_strain_eV": 0.021, "small_cells_own_highest_level_above_the_valence_edge_eV": 0.01, "structure_before_relaxing": {"cell_A": [[7.99, 0.0, 0.0], [0.0, 7.99, 0.0], [0.0, 0.0, 11.25]], "symbols": ["Si", "Ge", "Si", "Ge", "Ge", "Ge", "Ge", "Si", "Ge", "Si", "Ge", "Ge", "Ge", "Si", "Sn", "Ge", "Si", "Ge", "Si", "Si", "Sn", "Ge", "Si", "Sn", "Si", "Si", "Si", "Ge", "Ge", "Si", "Ge", "Si"], "positions_A": [[0.0, 0.0, 0.703], [1.998, 0.0, 2.109], [1.998, 1.998, 3.516], [0.0, 1.998, 4.922], [0.0, 0.0, 6.328], [1.998, 0.0, 7.734], [1.998, 1.998, 9.14], [0.0, 1.998, 10.547], [0.0, 3.995, 0.703], [1.998, 3.995, 2.109], [1.998, 5.993, 3.516], [0.0, 5.993, 4.922], [0.0, 3.995, 6.328], [1.998, 3.995, 7.734], [1.998, 5.993, 9.14], [0.0, 5.993, 10.547], [3.995, 0.0, 0.703], [5.993, 0.0, 2.109], [5.993, 1.998, 3.516], [3.995, 1.998, 4.922], [3.995, 0.0, 6.328], [5.993, 0.0, 7.734], [5.993, 1.998, 9.14], [3.995, 1.998, 10.547], [3.995, 3.995, 0.703], [5.993, 3.995, 2.109], [5.993, 5.993, 3.516], [3.995, 5.993, 4.922], [3.995, 3.995, 6.328], [5.993, 3.995, 7.734], [5.993, 5.993, 9.14], [3.995, 5.993, 10.547]]}, "structure_after_relaxing": {"cell_A": [[7.99, 0.0, 0.0], [0.0, 7.99, 0.0], [0.0, 0.0, 11.235]], "symbols": ["Si", "Ge", "Si", "Ge", "Ge", "Ge", "Ge", "Si", "Ge", "Si", "Ge", "Ge", "Ge", "Si", "Sn", "Ge", "Si", "Ge", "Si", "Si", "Sn", "Ge", "Si", "Sn", "Si", "Si", "Si", "Ge", "Ge", "Si", "Ge", "Si"], "positions_A": [[-0.024, 0.049, 0.709], [1.99, 0.019, 2.093], [2.016, 2.042, 3.465], [-0.02, 2.017, 4.835], [-0.033, 0.004, 6.258], [1.896, 0.077, 7.698], [1.865, 2.044, 9.093], [-0.033, 2.007, 10.555], [-0.019, 3.947, 0.763], [1.999, 3.981, 2.099], [1.967, 5.953, 3.475], [-0.035, 5.974, 4.888], [-0.021, 3.99, 6.31], [1.985, 3.918, 7.625], [2.021, 5.953, 9.169], [-0.077, 5.994, 10.665], [4.022, -0.089, 0.779], [6.004, 0.007, 2.146], [5.973, 2.044, 3.468], [4.009, 2.098, 4.763], [4.019, 0.05, 6.259], [6.085, 0.014, 7.812], [6.118, 2.036, 9.099], [4.018, 2.012, 10.551], [4.018, 4.083, 0.836], [5.996, 3.994, 2.143], [6.02, 5.951, 3.475], [4.026, 5.892, 4.824], [4.021, 3.933, 6.306], [6.012, 3.969, 7.736], [5.982, 5.945, 9.184], [4.087, 5.976, 10.676]]}}, "superlattice_before_relaxing": {"cell_A": [[7.99, 0.0, 0.0], [0.0, 7.99, 0.0], [0.0, 0.0, 33.802]], "symbols": ["Ge", "Ge", "Ge", "Ge", "Ge", "Ge", "Ge", "Ge", "Ge", "Ge", "Ge", "Ge", "Ge", "Ge", "Ge", "Ge", "Ge", "Ge", "Ge", "Ge", "Ge", "Ge", "Ge", "Ge", "Ge", "Ge", "Ge", "Ge", "Ge", "Ge", "Ge", "Ge", "Ge", "Ge", "Ge", "Ge", "Ge", "Ge", "Ge", "Ge", "Ge", "Ge", "Ge", "Ge", "Ge", "Ge", "Ge", "Ge", "Si", "Ge", "Si", "Ge", "Ge", "Ge", "Ge", "Si", "Ge", "Si", "Ge", "Ge", "Ge", "Si", "Sn", "Ge", "Si", "Ge", "Si", "Si", "Sn", "Ge", "Si", "Sn", "Si", "Si", "Si", "Ge", "Ge", "Si", "Ge", "Si", "Si", "Ge", "Si", "Ge", "Ge", "Si", "Ge", "Ge", "Si", "Ge", "Si", "Si", "Si", "Si", "Si", "Ge"], "positions_A": [[7.99, 7.99, 0.706], [1.998, 7.99, 2.119], [1.998, 1.998, 3.531], [7.99, 1.998, 4.944], [7.99, 7.99, 6.356], [1.998, 7.99, 7.769], [1.998, 1.998, 9.181], [7.99, 1.998, 10.594], [7.99, 7.99, 12.006], [1.998, 7.99, 13.419], [1.998, 1.998, 14.831], [7.99, 1.998, 16.244], [7.99, 3.995, 0.706], [1.998, 3.995, 2.119], [1.998, 5.993, 3.531], [7.99, 5.993, 4.944], [7.99, 3.995, 6.356], [1.998, 3.995, 7.769], [1.998, 5.993, 9.181], [7.99, 5.993, 10.594], [7.99, 3.995, 12.006], [1.998, 3.995, 13.419], [1.998, 5.993, 14.831], [7.99, 5.993, 16.244], [3.995, 7.99, 0.706], [5.993, 7.99, 2.119], [5.993, 1.998, 3.531], [3.995, 1.998, 4.944], [3.995, 7.99, 6.356], [5.993, 7.99, 7.769], [5.993, 1.998, 9.181], [3.995, 1.998, 10.594], [3.995, 7.99, 12.006], [5.993, 7.99, 13.419], [5.993, 1.998, 14.831], [3.995, 1.998, 16.244], [3.995, 3.995, 0.706], [5.993, 3.995, 2.119], [5.993, 5.993, 3.531], [3.995, 5.993, 4.944], [3.995, 3.995, 6.356], [5.993, 3.995, 7.769], [5.993, 5.993, 9.181], [3.995, 5.993, 10.594], [3.995, 3.995, 12.006], [5.993, 3.995, 13.419], [5.993, 5.993, 14.831], [3.995, 5.993, 16.244], [7.966, 0.049, 17.659], [1.99, 0.019, 19.043], [2.016, 2.042, 20.415], [7.971, 2.017, 21.785], [7.957, 0.004, 23.208], [1.896, 0.077, 24.648], [1.865, 2.044, 26.043], [7.957, 2.007, 27.505], [7.971, 3.947, 17.713], [1.999, 3.981, 19.049], [1.967, 5.953, 20.425], [7.956, 5.974, 21.838], [7.969, 3.99, 23.26], [1.985, 3.918, 24.575], [2.021, 5.953, 26.119], [7.913, 5.994, 27.615], [4.022, 7.901, 17.729], [6.004, 0.007, 19.096], [5.973, 2.044, 20.418], [4.009, 2.098, 21.713], [4.019, 0.05, 23.209], [6.085, 0.014, 24.762], [6.118, 2.036, 26.049], [4.018, 2.012, 27.501], [4.018, 4.083, 17.786], [5.996, 3.994, 19.093], [6.02, 5.951, 20.425], [4.026, 5.892, 21.774], [4.021, 3.933, 23.256], [6.012, 3.969, 24.686], [5.982, 5.945, 26.134], [4.087, 5.976, 27.626], [7.966, 0.049, 28.894], [1.99, 0.019, 30.277], [2.016, 2.042, 31.65], [7.971, 2.017, 33.02], [7.971, 3.947, 28.948], [1.999, 3.981, 30.284], [1.967, 5.953, 31.66], [7.956, 5.974, 33.073], [4.022, 7.901, 28.964], [6.004, 0.007, 30.331], [5.973, 2.044, 31.653], [4.009, 2.098, 32.948], [4.018, 4.083, 29.021], [5.996, 3.994, 30.328], [6.02, 5.951, 31.659], [4.026, 5.892, 33.009]]}, "superlattice_after_relaxing": {"cell_A": [[7.99, 0.0, 0.0], [0.0, 7.99, 0.0], [0.0, 0.0, 33.802]], "symbols": ["Ge", "Ge", "Ge", "Ge", "Ge", "Ge", "Ge", "Ge", "Ge", "Ge", "Ge", "Ge", "Ge", "Ge", "Ge", "Ge", "Ge", "Ge", "Ge", "Ge", "Ge", "Ge", "Ge", "Ge", "Ge", "Ge", "Ge", "Ge", "Ge", "Ge", "Ge", "Ge", "Ge", "Ge", "Ge", "Ge", "Ge", "Ge", "Ge", "Ge", "Ge", "Ge", "Ge", "Ge", "Ge", "Ge", "Ge", "Ge", "Si", "Ge", "Si", "Ge", "Ge", "Ge", "Ge", "Si", "Ge", "Si", "Ge", "Ge", "Ge", "Si", "Sn", "Ge", "Si", "Ge", "Si", "Si", "Sn", "Ge", "Si", "Sn", "Si", "Si", "Si", "Ge", "Ge", "Si", "Ge", "Si", "Si", "Ge", "Si", "Ge", "Ge", "Si", "Ge", "Ge", "Si", "Ge", "Si", "Si", "Si", "Si", "Si", "Ge"], "positions_A": [[7.992, 8.009, 0.662], [2.005, 7.998, 2.073], [2.003, 1.998, 3.505], [7.993, 1.997, 4.924], [7.991, 7.987, 6.341], [1.996, 7.988, 7.768], [1.995, 1.999, 9.188], [7.99, 1.998, 10.616], [7.99, 7.99, 12.041], [2.007, 7.99, 13.452], [2.004, 1.992, 14.88], [7.983, 1.965, 16.283], [7.993, 3.982, 0.678], [2.009, 3.991, 2.079], [2.005, 5.996, 3.492], [7.989, 5.995, 4.907], [7.991, 4.0, 6.337], [1.995, 3.998, 7.765], [1.995, 5.991, 9.191], [7.991, 5.993, 10.617], [7.99, 3.996, 12.04], [1.997, 3.995, 13.463], [2.003, 5.998, 14.879], [7.994, 6.024, 16.298], [3.996, 8.021, 0.638], [5.988, 8.008, 2.074], [5.988, 1.998, 3.515], [3.994, 1.997, 4.934], [3.996, 7.988, 6.35], [5.996, 7.989, 7.768], [5.996, 1.999, 9.188], [3.995, 2.001, 10.608], [3.995, 7.989, 12.021], [5.981, 7.986, 13.452], [5.983, 1.993, 14.87], [3.998, 2.002, 16.316], [3.996, 3.969, 0.636], [5.984, 3.981, 2.079], [5.987, 5.996, 3.483], [3.998, 5.996, 4.92], [3.995, 3.999, 6.347], [5.996, 3.997, 7.765], [5.995, 5.991, 9.191], [3.994, 5.989, 10.608], [3.994, 3.996, 12.038], [5.992, 3.999, 13.462], [5.985, 5.997, 14.888], [3.989, 5.987, 16.325], [7.988, 0.006, 17.686], [2.006, 0.033, 19.048], [2.008, 2.047, 20.417], [7.961, 2.019, 21.773], [7.952, -0.006, 23.185], [1.888, 0.074, 24.641], [1.859, 2.049, 26.04], [7.955, 2.016, 27.515], [7.99, 3.989, 17.676], [2.007, 3.964, 19.024], [1.997, 5.945, 20.399], [7.952, 5.969, 21.786], [7.964, 3.998, 23.24], [1.98, 3.919, 24.564], [2.019, 5.948, 26.123], [7.911, 5.981, 27.634], [3.995, 7.994, 17.672], [5.982, -0.002, 19.054], [5.977, 2.047, 20.375], [4.017, 2.101, 21.693], [4.022, 0.056, 23.204], [6.09, 0.011, 24.76], [6.125, 2.04, 26.046], [4.02, 2.015, 27.496], [3.994, 3.99, 17.703], [5.981, 3.996, 19.025], [5.988, 5.942, 20.385], [4.029, 5.887, 21.779], [4.024, 3.926, 23.252], [6.016, 3.971, 24.68], [5.985, 5.939, 26.139], [4.091, 5.971, 27.631], [7.964, 0.053, 28.888], [1.988, 0.021, 30.26], [2.04, 2.015, 31.661], [8.003, 2.007, 33.018], [7.967, 3.94, 28.999], [2.022, 3.979, 30.318], [1.973, 5.977, 31.666], [7.964, 5.989, 33.083], [4.026, 7.902, 28.96], [6.008, 0.015, 30.332], [5.957, 2.018, 31.709], [3.989, 1.997, 33.04], [4.023, 4.08, 29.032], [5.973, 3.988, 30.385], [6.015, 5.98, 31.682], [4.019, 5.998, 33.039]]}, "run_times": ["r²SCAN+rVV10 relaxation of a strained layer in VASP, 2 runs (4 to 32 atoms): 76 to 2,083 s each on 16 vCPUs (AMD EPYC, Intel Xeon).", "r²SCAN and HSE06 levels of a strained layer in VASP, 2 runs (4 to 32 atoms): 237 to 2,986 s each on 16 vCPUs (AMD EPYC, Intel Xeon).", "r²SCAN levels of a strained layer, without and with spin–orbit coupling, in VASP, 2 runs (4 to 32 atoms): 44 to 900 s each on 16 vCPUs (AMD EPYC).", "r²SCAN relaxation of the superlattice in VASP (96 atoms): 3,177 s on 60 vCPUs (AMD EPYC)."]}